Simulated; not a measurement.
{"formula": "ScFe6Sn4Ge2", "space_group": "P6/mmm", "property": "relaxed structure and formation energy", "method": {"name": "r²SCAN", "program": "dft", "known_error": "On magnetic metals in our tests, it missed measured formation enthalpies by 0.08 eV per atom and volumes by 2% on average. Its competing phases and elements may have used any of our builds. Put on one zero, their energies agreed within 0.13 meV per atom in nine of ten, but about one magnetic run in fifty ended in another state."}, "notes": ["A learned potential took the relaxation's first steps, and DFT finished it. No distortion of lower symmetry was looked for, except any that an order of spins or orbitals brings, so the crystal may be unstable against one.", "The values with spin–orbit coupling rest on a further run, with no atom moved and the spins started along c. All the others leave it out.", "The hull is built from a list of measured and predicted phases of these elements, in the same method. Most of those were relaxed by a learned potential and then loosely by DFT, which in a few left the potential's cell as it was.", "In our tests the cohesive energies of 22 transition metals missed by 0.4 eV per atom on average, and a compound carries its elements' errors in proportion.", "The states at the Fermi level are averaged over about 0.1 eV.", "A label such as Sn1 counts that element's sites, in the structure's order.", "Our list of phases has no other structure of this formula, so none was compared.", "r²SCAN puts the magnetic metals Cr, Fe and Co too low in energy beside many of their compounds, so one that has been made can seem unstable, most of all where that element is among its competing phases. In our tests, the formation energies of CoSb, Co₂P, Zr₂Co, HfCo₂, FeGe, FeSi and Cr₃Si lay about 0.1 to 0.2 eV per atom above measured ones, but those of Pt's alloys with Cr or Fe (CrPt₃, FePt, FePt₃ and Fe₃Pt) lay about as far below. r²SCAN puts grey tin, the reference for Sn, about 0.1 eV per atom too far below white tin, the metal (against the real difference in Mehl et al., arXiv:2010.07168). So a metal's formation energy can be about 0.1 eV too high for each Sn atom, as our fit to measured intermetallics also finds, with a wide scatter. That changes its energy above the hull only where elemental Sn is a competing phase.", "r²SCAN can give a metal moments that are too large, or that the real one lacks, and can choose the wrong order."], "structure": {"cell": {"a": 5.255, "c": 8.634}, "sites": [["Sc", "1a", 0, 0, 0], ["Fe", "6i", 0.5, 0, 0.2311], ["Sn", "2d", "1/3", "2/3", 0.5], ["Sn", "2e", 0, 0, 0.3307], ["Ge", "2c", "1/3", "2/3", 0]], "relaxed_in": "r²SCAN", "before_relaxation": {"source": "a calculated one, made by putting other elements into a structure from the Materials Project or the Crystallography Open Database and relaxing it with the learned potential PET-OMat", "space_group": "P6/mmm", "cell": {"a": 5.263, "c": 8.637}, "sites": [["Sc", "1a", 0, 0, 0], ["Fe", "6i", 0.5, 0, 0.2306], ["Sn", "2d", "1/3", "2/3", 0.5], ["Sn", "2e", 0, 0, 0.3316], ["Ge", "2c", "1/3", "2/3", 0]]}}, "values": {"formation_energy_eV_per_atom": -0.129, "energy_above_hull_meV_per_atom": 39, "cohesive_energy_eV_per_atom": 4.19, "band_gap_eV": 0.0, "states_at_fermi_level_per_eV_per_atom": 0.4, "unenhanced_sommerfeld_coefficient_mJ_per_K2_per_mol_of_atoms": 0.94, "density_g_per_cm3": 8.04, "volume_Å3_per_atom": 15.88, "magnetic_order": "antiferromagnetic", "kind_of_order_is_decided_in_this_method": true, "net_moment_μB_per_formula_unit": 0.0, "formation_energy_with_spin_orbit_eV_per_atom": -0.128, "band_gap_with_spin_orbit_eV": 0.0, "states_at_fermi_level_with_spin_orbit_per_eV_per_atom": 0.4, "dimensions_of_bonding": 3, "is_polar": false, "nearest_neighbours_Å": {"Fe–Ge": 2.51, "Fe–Sn": 2.76, "Sc–Sn": 2.86}, "neighbours": {"Sc": "2 Sn at 2.86 Å, 6 Ge at 3.03 Å and 12 Fe at 3.30 Å", "Fe": "2 Ge at 2.51 Å, 4 Fe at 2.63 Å, 4 Sn (2 at 2.76 and 2 at 2.77 Å) and 2 Sc at 3.30 Å [distorted icosahedron]", "Sn1": "6 Fe at 2.77 Å and 9 Sn (3 at 3.03 and 6 at 3.37 Å)", "Sn2": "6 Fe at 2.76 Å, 1 Sc at 2.86 Å and 7 Sn (1 at 2.92 and 6 at 3.37 Å)", "Ge": "6 Fe at 2.51 Å, 3 Ge at 3.03 Å and 3 Sc at 3.03 Å"}, "lowest_mixture_of_other_formulas": [{"formula": "Fe9Ge", "space_group": "C2/m", "share_of_atoms": 0.385, "formation_energy_eV_per_atom": -0.05, "structure_is_by_analogy": true}, {"formula": "Sn", "share_of_atoms": 0.308}, {"formula": "Fe3Ge", "space_group": "Pm-3m", "share_of_atoms": 0.154, "formation_energy_eV_per_atom": -0.075, "structure_is_from": "the Materials Project"}, {"formula": "ScGe", "space_group": "Cmcm", "share_of_atoms": 0.154, "formation_energy_eV_per_atom": -0.895, "structure_is_from": "the Materials Project"}], "energy_above_that_mixture_meV_per_atom": 39}, "notes_on_the_results": {"notes": ["The formation energy is relative to hcp Sc (ferromagnetic in r²SCAN, unlike the real metal; the moments lower that metal by about 40 meV per Sc atom), ferromagnetic bcc Fe, grey Sn and diamond Ge."]}, "run_times": {"relaxation_and_ground_state": ["The learned potential PET-OMat, first guess at the structure, which DFT may not use (13 atoms): 6 s on 4 vCPUs (AMD EPYC).", "r²SCAN single point, 5 runs (13 atoms): from 11 s (75 k-points, spin-polarised) to 37 s (196 k-points, spin-polarised, light settings) on 4 vCPUs (Intel Xeon), summing to 2.0 min.", "r²SCAN single point, 13 runs (spin-polarised): from 14 s (13 atoms, 196 k-points, light settings) to 57 s (13 atoms, 600 k-points) on 16 vCPUs (Intel Xeon), summing to 6.1 min.", "r²SCAN relaxation, 3 runs (13 atoms, 245 k-points, spin-polarised): from 10 s (5 steps) to 31 s (6 steps) on 16 vCPUs (Intel Xeon), summing to 70 s.", "r²SCAN single point with band energies (13 atoms, 600 k-points, bands at 125 k-points, spin-polarised): 76 s on 16 vCPUs (Intel Xeon).", "r²SCAN single point with density of states (13 atoms, 144 k-points, 1,152-point k-mesh for the density of states, spin-polarised): 54 s on 16 vCPUs (Intel Xeon).", "r²SCAN+SOC single point with density of states (13 atoms, 144 k-points, 1,152-point k-mesh for the density of states): 2.2 min on 16 vCPUs (Intel Xeon).", "Together these used 3.2 vCPU-hours."]}}